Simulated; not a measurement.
{"formula": "LaCu2GaSn", "space_group": "P4/nmm", "property": "Mössbauer parameters", "of": {"nucleus": "119Sn"}, "method": {"name": "r²SCAN", "program": "dft", "known_error": "In our tests its isomer shifts missed 27 measured ones by 0.12 mm/s on average, and its splittings were typically a quarter off, and too large for tin(II)."}, "notes": ["The parameters are for atoms at rest. Velocities are for the γ ray of 23.87 keV. The splitting has the sign of eQVzz, for the excited level's tabulated quadrupole moment Q of −132 mb (Stone, IAEA, INDC(NDS)-0833, 2021).", "The isomer shift is against CaSnO₃ or SnO₂, from the density at the nucleus by a straight line that is fitted to the measured shifts of 27 sites. How well it ranks similar crystals hasn't been tested.", "Spin–orbit coupling is left out, which can move the gradients at and beside Sn. In our tests it moved some heavy elements' by next to nothing, and Bi's in Bi₂Se₃ by over half."], "values": {"sites": {"Sn": {"isomer_shift_mm_per_s": 1.76, "quadrupole_splitting_mm_per_s": -0.42, "Vzz_1e21_V_per_m2": 5.02, "asymmetry": 0, "Vzz_axis": "along c (towards a neighbouring Cu)"}}}, "structure": {"origin_choice": 2, "cell": {"a": 4.386, "c": 10.32}, "sites": [["La", "2c", 0.25, 0.25, 0.2575], ["Cu", "2a", 0.75, 0.25, 0], ["Cu", "2c", 0.25, 0.25, 0.614], ["Ga", "2b", 0.75, 0.25, 0.5], ["Sn", "2c", 0.25, 0.25, 0.8638]], "relaxed_in": "r²SCAN", "starting_structure": "a calculated one from the Open Quantum Materials Database"}, "ground_state": {"method": "r²SCAN", "program": "dft", "energy_above_hull_meV_per_atom": 0, "magnetic_order": "none"}, "notes_on_the_results": {"notes": ["By Löwdin's projections, Sn's valence shell holds 1.44 s and 3.26 p electrons, of which the p orbital along the axis of Vzz holds 1.05 electrons, and the two across it 1.10 each on average. These counts move charge from anions to cations, so they compare only between sites with like neighbours, and to about 0.03 electron. In our tests an imbalance of under 0.2 electron followed the gradient poorly. In a few test crystals an s electron was worth about +3.6 mm/s of shift, and a p electron −0.4."]}, "run_times": {"this_property": ["r²SCAN single point with electric field gradients, 2 runs (10 atoms): 12 s (968 k-points) and 21 s (1,960 k-points) on 16 vCPUs (AMD EPYC).", "r²SCAN single point (10 atoms, 432 k-points): 32 s on 4 vCPUs (AMD EPYC).", "Together these used 11 vCPU-minutes."]}}